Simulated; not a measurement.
{"formula": "Rb2CuSbCl6", "space_group": "Fm-3m", "property": "relaxed structure and formation energy", "method": {"name": "r²SCAN+rVV10", "program": "dft"}, "notes": ["A learned potential took the relaxation's first steps, and DFT finished it. No distortion of lower symmetry was looked for, except any that an order of spins or orbitals brings, so the crystal may be unstable against one.", "The values with spin–orbit coupling rest on a further run, with no atom moved. All the others leave it out.", "The hull is built from a list of measured and predicted phases of these elements, in the same method. Most of those were relaxed by a learned potential and then loosely by DFT, which in a few left the potential's cell as it was.", "In our tests the cohesive energies of 22 transition metals missed by 0.4 eV per atom on average, and a compound carries its elements' errors in proportion.", "The formation energy is relative to bcc Rb, fcc Cu, rhombohedral Sb and Cl₂ molecules.", "Our list of phases has no other structure of this formula, so none was compared.", "The relaxed crystal is itself among the listed phases, one from the Materials Project.", "r²SCAN binds monovalent Cu in halides too weakly against divalent Cu and the metal, by 0.3 to 0.5 eV for each Cu atom in our tests against measurement. So it makes the real CuCl, CuBr and CuI unstable, and halides with less Cu too stable.", "r²SCAN+rVV10 puts Cu's and Ag's filled d levels too high, so such a compound's gap is typically 1 to 2 eV too narrow, and can close."], "values": {"formation_energy_eV_per_atom": -1.509, "energy_above_hull_meV_per_atom": 19, "cohesive_energy_eV_per_atom": 3.16, "band_gap_eV": 0.82, "gap_is_direct": false, "least_direct_gap_eV": 1.92, "density_g_per_cm3": 3.54, "volume_Å3_per_atom": 26.66, "magnetic_order": "none", "formation_energy_with_spin_orbit_eV_per_atom": -1.506, "band_gap_with_spin_orbit_eV": 0.8, "least_direct_gap_with_spin_orbit_eV": 1.84, "dimensions_of_bonding": 3, "is_polar": false, "nearest_neighbours_Å": {"Cu–Cl": 2.46, "Sb–Cl": 2.65, "Rb–Cl": 3.61}, "neighbours": {"Rb": "12 Cl at 3.61 Å [RbCl₁₂ cuboctahedron]", "Cu": "6 Cl at 2.46 Å [CuCl₆ octahedron]", "Sb": "6 Cl at 2.65 Å [SbCl₆ octahedron]", "Cl": "1 Cu at 2.46 Å, 1 Sb at 2.65 Å (Cu–Cl–Sb 180°) and 4 Rb at 3.61 Å"}, "lowest_mixture_of_other_formulas": [{"formula": "Rb2SbCl5", "space_group": "P2_1/c", "share_of_atoms": 0.8, "formation_energy_eV_per_atom": -1.751, "structure_is_by_analogy": true}, {"formula": "Cu3Cl4", "space_group": "I-42m", "share_of_atoms": 0.175, "formation_energy_eV_per_atom": -0.725, "structure_is_from": "OQMD"}, {"formula": "Cu", "share_of_atoms": 0.025}], "energy_above_that_mixture_meV_per_atom": 19}, "structure": {"cell": {"a": 10.216}, "sites": [["Rb", "8c", 0.25, 0.25, 0.25], ["Cu", "4a", 0, 0, 0], ["Sb", "4b", 0.5, 0.5, 0.5], ["Cl", "24e", 0.2409, 0, 0]], "relaxed_in": "r²SCAN+rVV10", "before_relaxation": {"source": "a calculated one from the Open Quantum Materials Database", "space_group": "Fm-3m", "cell": {"a": 10.315}, "sites": [["Rb", "8c", 0.25, 0.25, 0.25], ["Cu", "4a", 0, 0, 0], ["Sb", "4b", 0.5, 0.5, 0.5], ["Cl", "24e", 0.2417, 0, 0]]}}, "notes_on_the_results": {"notes": ["Through its 6 Cl, Cu shares corners with 6 Sb. Through its 6 Cl, Sb shares corners with 6 Cu. That count leaves out Rb.", "No moments survive from a start with parallel spins.", "The band gap is indirect, from X to L. The least direct gap lies at a point near k = (0.71, 0.48, 0.3). Here k is in the reciprocal axes of the conventional cell."], "on_the_method": {"known_error": "On compounds with a large volume per atom in our tests, it missed measured formation enthalpies by 0.06 eV per atom and volumes by 1.7% on average. Its competing phases and elements may have used any of our builds. Put on one zero, their energies agreed within 0.13 meV per atom in nine of ten, but about one magnetic run in fifty ended in another state."}}, "run_times": {"relaxation_and_ground_state": ["The learned potential PET-MAD, first guess at the structure, which DFT may not use (10 atoms): 11 s on 4 vCPUs (AMD EPYC).", "r²SCAN+rVV10 single point, 4 runs (10 atoms): from 3 s (3×3×3 k-mesh) to 15 s (4×4×4 k-mesh, spin-polarised) on 4 vCPUs, summing to 29 s.", "r²SCAN+rVV10 relaxation (10 atoms, 4×4×4 k-mesh, 5 steps): 6 s on 4 vCPUs (AMD EPYC).", "r²SCAN+rVV10 single point with band energies, 4 runs (10 atoms, 4×4×4 k-mesh): from 5 s (bands at 17 k-points) to 16 s (bands at 22 k-points) on 4 vCPUs, summing to 31 s.", "r²SCAN+rVV10+SOC single point with band energies (10 atoms, 3×3×3 k-mesh, bands at 10 k-points): 6 s on 16 vCPUs (Intel Xeon).", "Together these used 6.7 vCPU-minutes."]}}